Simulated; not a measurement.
{"formula": "RhPdPtCu", "space_group": "P4mm", "property": "band gap", "method": {"name": "HSE06, without phonons or spin–orbit coupling", "program": "dft", "known_error": "In our tests HSE06 closed several narrow gaps, of up to 0.3 eV, and an optical one of 0.75 eV. A zero can also be false where the real crystal has a lower symmetry."}, "notes": ["The remaining notes are on the crystal's structure and ground state.", "The magnetic orders were compared without spin–orbit coupling, which is strong on Rh, and can change which is lowest.", "r²SCAN can give a metal moments that are too large, or that the real one lacks, and can choose the wrong order."], "structure": {"cell": {"a": 2.742, "c": 7.445}, "sites": [["Rh", "1a", 0, 0, 0], ["Pd", "1b", 0.5, 0.5, 0.2608], ["Pt", "1b", 0.5, 0.5, 0.7402], ["Cu", "1a", 0, 0, 0.4996]], "relaxed_in": "r²SCAN", "starting_structure": "a calculated one from the Alexandria database"}, "values": {"band_gap_eV": 0.0}, "ground_state": {"method": "r²SCAN", "program": "dft", "energy_above_hull_meV_per_atom": 45, "band_gap_eV": 0.0, "band_gap_with_spin_orbit_eV": 0.0, "magnetic_order": "ferromagnetic"}, "notes_on_the_results": {"notes": ["Neither spin has a gap at the Fermi level in HSE06."]}, "run_times": {"this_property": ["HSE06 single point with band energies (4 atoms, 288 k-points, bands at 7 k-points, spin-polarised): 40 s on 16 vCPUs (Intel Xeon).", "HSE06 single point (4 atoms, 288 k-points, spin-polarised): 28 s on 16 vCPUs (Intel Xeon).", "Together these used 18 vCPU-minutes."]}}